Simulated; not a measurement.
{"formula": "Pd4CuAl5", "space_group": "P4/mmm", "property": "Bader charges", "method": {"name": "r²SCAN, with Bader's analysis of the density", "program": "our DFT code", "known_error": "In our tests on over 100 crystals, our DFT code's and VASP's mean charges of an element differed by 0.01 e in the median, and by about 0.3 e at most, in perchlorates, where our DFT code's match a calculation with all the electrons."}, "notes": ["Sites are numbered by element in the order of the structure's list, and are given only where an element's atoms differ by 0.05 e or more.", "A Bader charge is not an oxidation state: in a salt it's usually smaller, and in an alloy it also counts how the atoms share the space.", "Our own script averages the atoms' charges, and gives any maximum of the density on a bond between two like atoms of a non-metal or metalloid to those atoms.", "Electrons between the atoms, as in an electride, count as an atom's unless the density has a maximum there."], "values": {"mean_charges_e": {"Pd": -1.86, "Cu": -1.26, "Al": 1.74}, "charges_of_unlike_sites_e": {"Al1": 1.79, "Al2": 1.64, "Al3": 1.81}, "mean_basin_volumes_Å3": {"Pd": 21.9, "Cu": 17.4, "Al": 7.0}}, "structure": {"cell": {"a": 3.044, "c": 15.068}, "sites": [["Pd", "2g", 0, 0, 0.194], ["Pd", "2g", 0, 0, 0.3972], ["Cu", "1a", 0, 0, 0], ["Al", "1d", 0.5, 0.5, 0.5], ["Al", "2h", 0.5, 0.5, 0.0955], ["Al", "2h", 0.5, 0.5, 0.2973]], "relaxed_in": "r²SCAN", "starting_structure": "a calculated one from the Alexandria database"}, "ground_state": {"method": "r²SCAN", "program": "our DFT code", "energy_above_hull_meV_per_atom": 28, "magnetic_order": "none"}, "run_times": {"this_property": ["Our DFT code, r²SCAN single point with Bader charges (10 atoms, 676 k-points): 32 s on 4 vCPUs (AMD EPYC)."]}}